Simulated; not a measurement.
{"formula": "NiB4O7", "space_group": "P6_522", "property": "band gap", "method": {"name": "HSE06, without phonons or spin–orbit coupling", "program": "dft", "known_error": "In our tests on 44 magnetic insulators of 3d metals, HSE06 missed the measured gap, mostly an edge of absorption, by 0.7 eV on average, and was usually too wide."}, "notes": ["Whether the gap is direct is judged in the zone of the magnetic cell, which is twice as large as the crystal's primitive cell and folds its bands.", "Excitations within a partly filled d shell can absorb light far below this gap.", "The remaining notes are on the crystal's structure and ground state.", "r²SCAN+U can choose the wrong magnetic order, or give one to a crystal that really has none."], "structure": {"cell": {"a": 4.259, "c": 34.901}, "sites": [["Ni", "6b", 0.0863, 0.1726, 0.75], ["B", "12c", 0.2024, 0.5209, 0.2129], ["B", "12c", 0.2064, 0.5185, 0.4774], ["O", "6b", 0.6467, 0.2934, 0.75], ["O", "12c", 0.0183, 0.2113, 0.0407], ["O", "12c", 0.1663, 0.5629, 0.7118], ["O", "12c", 0.1859, 0.5565, 0.9831]], "relaxed_in": "r²SCAN+U (U = 2.4 eV on Ni)", "starting_structure": "a calculated one from the Open Quantum Materials Database"}, "values": {"band_gap_eV": 5.1, "gap_type": "direct", "least_direct_gap_eV": 5.1, "sizes_of_the_largest_moments_within_atomic_spheres_μB": {"Ni": 1.73}}, "ground_state": {"method": "r²SCAN+U", "program": "dft", "energy_above_hull_meV_per_atom": 0, "band_gap_eV": 3.79, "magnetic_order": "antiferromagnetic"}, "run_times": {"this_property": ["HSE06 single point with band energies (144 atoms, 8 k-points, bands at 3 k-points, spin-polarised): 11 min on 32 vCPUs (Intel Xeon)."]}}